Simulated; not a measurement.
{"formula": "FeRuRh6", "space_group": "P4/mmm", "property": "altermagnetism and spin splitting", "method": {"name": "r²SCAN", "program": "dft", "known_error": "Its classing of a given order agreed with a second analysis for all 137 antiferromagnets in our tests, so it is as sure as the calculated order and structure."}, "notes": ["In the calculated order, spins are opposed in half of the Fe–Fe pairs at 3.78 Å and in all at 5.34 Å. The real crystal's pattern can be another.", "The remaining notes are on the crystal's structure and ground state.", "r²SCAN puts the magnetic metals Cr, Fe and Co too low in energy beside many of their compounds, so one that has been made can seem unstable, most of all where that element is among its competing phases.", "r²SCAN can give a metal moments that are too large, or that the real one lacks, and can choose the wrong order."], "structure": {"cell": {"a": 3.779, "c": 7.605}, "sites": [["Fe", "1a", 0, 0, 0], ["Ru", "1b", 0, 0, 0.5], ["Rh", "1c", 0.5, 0.5, 0], ["Rh", "1d", 0.5, 0.5, 0.5], ["Rh", "4i", 0, 0.5, 0.252]], "relaxed_in": "r²SCAN", "starting_structure": "a calculated one from the Alexandria database"}, "values": {"is_altermagnet": false, "largest_spin_moment_within_a_sphere_μB": 3.43}, "ground_state": {"method": "r²SCAN", "program": "dft", "energy_above_hull_meV_per_atom": 18, "magnetic_order": "antiferromagnetic"}, "notes_on_the_results": {"notes": ["It isn't an altermagnet, since a translation takes one spin's atoms to the other's, which makes the two spins' bands the same at every k-point. None of the orders that were searched is one."]}}